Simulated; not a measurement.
{"formula": "LaMnRuSi2", "space_group": "I-4m2", "property": "magnetocrystalline anisotropy and orbital moments", "method": {"name": "r²SCAN with spin–orbit coupling, in the projected form, by second variation, summed by tetrahedra", "program": "dft", "known_error": "On 20 ferromagnetic metals in our tests, given their measured structures and orders, it had the measured easy direction for 16 and the anisotropy constant within a factor of two for 10, but another order can reverse its sign. r²SCAN has no unique form for spins that can tilt. On 60 random magnets with small cells, in the DFT code but with smearing, older PAW data and coarser k-meshes, the spin–orbit part in its multicollinear form, which we trust less, differed from the projected form's by a median of 21%, and had the other sign for 6. In the projected form, second variation came within 10% of self-consistent runs for 56 of the 58 of those that had both."}, "notes": ["The anisotropy field is 2K/M, the magnetic hardness is √(K/μ₀M²), and the bound on the energy product is for a coercivity as large as that field.", "The anisotropy is for 0 K, and includes the dipolar energy. We haven't tested the orbital moments against measurements.", "The remaining notes are on the crystal's structure and ground state.", "r²SCAN can give a metal moments that are too large, or that the real one lacks, and can choose the wrong order."], "structure": {"cell": {"a": 4.096, "c": 10.58}, "sites": [["La", "2a", 0, 0, 0], ["Mn", "2c", 0, 0.5, 0.25], ["Ru", "2d", 0, 0.5, 0.75], ["Si", "4e", 0, 0, 0.3732]], "relaxed_in": "r²SCAN", "starting_structure": "a calculated one from the Open Quantum Materials Database"}, "values": {"anisotropy_constant_MJ_per_m3": 2.28, "anisotropy_energy_meV_per_magnetic_atom": 1.3, "easy_axis": "c", "direction_is_clear_of_the_k_point_error": true, "anisotropy_field_T": 16, "magnetic_hardness_parameter": 4.72, "bound_on_the_energy_product_kJ_per_m3": 26, "spin_magnetisation_T": 0.36, "orbital_moments_μB": {"spins along c": {"La": 0.006, "Mn": 0.022, "Ru": 0.032}, "spins along a": {"La": -0.001, "Mn": 0.025, "Ru": 0.011}}}, "ground_state": {"method": "r²SCAN", "program": "dft", "energy_above_hull_meV_per_atom": 14, "magnetic_order": "ferromagnetic"}, "notes_on_the_results": {"notes": ["Spin–orbit coupling is added to the collinear state by second variation. In r²SCAN the spin moments within atomic spheres are La −0.07, Mn 3.13, Ru −0.12, Si −0.07 μB.", "The easy axis is c. Spins at right angles to it, along a, cost 1.26 meV per magnetic atom more, so K = 2.28 MJ/m³, to within about 0.03 from the k-points and how they are summed.", "In meV per magnetic atom, the energy along a less that along c is made of +1.28 from spin–orbit coupling in second variation with smearing, −0.01 from removing the smearing and −0.01 from the dipolar fields between the atoms (without a sample's shape). Half the change in each element's spin–orbit energy is La +0.36, Mn +0.31, Ru +0.60, Si −0.02. That splits what two elements cause together equally between them, and would add up to the first part if second order were exact.", "Orbital moments are means over a site's atoms, projected on orthogonalised (Löwdin) atomic orbitals, in second variation, and positive where parallel to the atom's spin.", "The dipolar part is summed over the spin density of the run without spin–orbit coupling. It leaves out each atom's field on itself, taking an atom to be all the points that lie nearest to it.", "In its projected form, r²SCAN sees the spin density only along the direction that is being tested, so a tilt of the spins away from that direction has no exchange field.", "The finest k-mesh has 4,096 points. The directions' energies are summed on it by tetrahedra, which have no smearing but converge more slowly with the k-mesh. The density, the spin and orbital moments and the elements' shares have a Gaussian smearing of 0.1 eV. The PAW data and the cutoff, of 528 eV, are the defaults of the DFT code."]}, "run_times": {"this_property": ["r²SCAN single point (5 atoms, 512 k-points, spin-polarised): 20 s on 4 vCPUs (Intel Xeon).", "NumPy and SciPy, dipolar sum over the spin density: 3 s on 4 vCPUs (Intel Xeon).", "r²SCAN single point with force-theorem magnetic anisotropy, continued from the converged state, 2 runs (5 atoms, 512 k-points, spin-polarised): 47 s and 2.4 min (4,096-point k-mesh for the non-self-consistent bands) on 4 vCPUs (Intel Xeon).", "Together these used 14 vCPU-minutes."]}}